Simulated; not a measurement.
{"formula": "SrCaN2", "space_group": "C2/m", "property": "surface energy and band edges", "of": {"face": "(1 0 0)", "terminations": ["Sr, with Ca at 0.37 Å beneath it as cut", "N, with N at 0.70 Å beneath it as cut"]}, "method": {"name": "r²SCAN on a slab, with HSE06 for the band edges that are marked so", "program": "dft"}, "notes": ["The cut breaks 16.6 Sr–N (2.80 to 2.90 Å) and 4.1 Ca–N (2.41 Å) bonds per nm², for the two new faces together.", "The slab's two sides differ, so its energy and stress are their means, and any pair of numbers is in the order of the terminations.", "The slab is bare and stoichiometric. A learned potential (PET-OMat) chose its cut and starting positions, from which r²SCAN relaxed it, with its middle held.", "The remaining notes are on the crystal's structure and ground state.", "r²SCAN can choose the wrong magnetic order, or give one to a crystal that really has none."], "caution": "Some of these results are doubtful; see the notes after them.", "values": {"mean_surface_energy_J_per_m2": null, "ionisation_energy_eV": null, "electron_affinity_eV": null}, "structure": {"cell": {"a": 13.348, "b": 3.723, "c": 6.477, "beta": 99.13}, "sites": [["Sr", "4i", 0.1387, 0, 0.3964], ["Ca", "4i", 0.3334, 0, 0.1266], ["N", "4i", 0.2593, 0, 0.7623], ["N", "4i", 0.4736, 0, 0.4119]], "relaxed_in": "r²SCAN", "starting_structure": "a calculated one, made by putting other elements into a structure from the Materials Project or the Crystallography Open Database and relaxing it with the learned potential PET-OMat", "slab": {"atoms": 48, "thickness_A": 19.8, "surface_cell": {"a": 7.45, "b": 7.47, "gamma": 119.9}}}, "ground_state": {"method": "r²SCAN", "program": "dft", "energy_above_hull_meV_per_atom": 5, "magnetic_order": "antiferromagnetic"}, "notes_on_the_results": {"notes": ["The slab, or the cell that it's set against, may not have kept the crystal's state of spins and orbitals, since the slab has under a quarter of that cell's gap. So its figures are unreliable, and none is given as a value.", "The remaining notes are on the crystal's structure and ground state.", "Where a spin is spread over several atoms, as here, the gap in r²SCAN was typically about half of HSE06's in our tests."], "on_the_method": {"known_error": "None applies, since it gives no value."}}, "run_times": {"this_property": ["The learned potential PET-OMat, first guess at the structure, which DFT may not use (16 atoms): 12 s on 4 vCPUs (AMD EPYC).", "The learned potential PET-OMat, screening and relaxations of candidate slabs, 3 runs (at most 96 atoms): from 62 s (1 face) to 8.1 min (14 faces) on 16 vCPUs (AMD EPYC), summing to 10 min.", "r²SCAN single point, 14 runs (spin-polarised): from 12 s (16 atoms, 120 k-points) to 9.3 min (48 atoms, 64 k-points, cell with vacuum) on 16 vCPUs, summing to 33 min.", "r²SCAN single point (16 atoms, 96 k-points, spin-polarised): 44 s on 4 vCPUs (Intel Xeon Platinum 8488C).", "r²SCAN single point, 3 runs (spin-polarised): from 3 s (16 atoms, 112 k-points) to 18 s (32 atoms, 64 k-points, cell with vacuum) on one H100 GPU, summing to 25 s.", "r²SCAN relaxation in a fixed cell, 9 runs (spin-polarised, cell with vacuum): from 42 s (32 atoms, 12 k-points, 6 steps) to 7.2 min (48 atoms, 25 k-points, 5 steps) on 16 vCPUs, summing to 29 min.", "r²SCAN relaxation in a fixed cell (32 atoms, 25 k-points, spin-polarised, cell with vacuum, 6 steps): 10 s on one H100 GPU.", "HSE06 single point with band energies (16 atoms, 3×3×3 k-mesh, bands at 6 k-points, spin-polarised): 33 s on 16 vCPUs (AMD EPYC).", "r²SCAN single point with band energies (16 atoms, 3×3×3 k-mesh, bands at 1 k-point, spin-polarised): 13 s on 4 vCPUs (AMD EPYC).", "r²SCAN single point with band energies, 3 runs (spin-polarised): from 9 s (16 atoms, 64 k-points, bands at 1 k-point) to 6.8 min (48 atoms, 16 k-points, bands at 20 k-points, cell with vacuum) on 16 vCPUs (AMD EPYC), summing to 8.8 min.", "HSE06 single point, 4 runs (32 atoms, spin-polarised, cell with vacuum): from 97 s (6 k-points) to 4.2 min (9 k-points) on 16 vCPUs, summing to 12 min.", "Together these used 25 vCPU-hours and 35 s of an H100.", "These runs were for 4 cuts of its faces together."]}}